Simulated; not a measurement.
{"formula": "Li2SnBr6", "space_group": "R-3", "property": "relaxed structure and formation energy", "method": {"name": "r²SCAN+rVV10", "program": "dft", "known_error": "On layered crystals in our tests, it missed measured formation enthalpies by 0.08 eV per atom and volumes by 1.9% on average. Its competing phases and elements may have used any of our builds. Put on one zero, their energies agreed within 0.13 meV per atom in nine of ten, but about one magnetic run in fifty ended in another state."}, "notes": ["A learned potential took the relaxation's first steps, and DFT finished it. No distortion of lower symmetry was looked for, except any that an order of spins or orbitals brings, so the crystal may be unstable against one.", "The values with spin–orbit coupling rest on a further run, with no atom moved. All the others leave it out.", "The hull is built from a list of measured and predicted phases of these elements, in the same method. Most of those were relaxed by a learned potential and then loosely by DFT, which in a few left the potential's cell as it was.", "The formation energy is relative to bcc Li, grey Sn and solid Br₂.", "The gap of a halide in r²SCAN+rVV10 is typically 25 to 35% too narrow, by our tests.", "With spin–orbit coupling a gap in r²SCAN+rVV10 is usually too narrow, so it needn't be nearer the real one than the gap without."], "caution": "Some of these results are doubtful; see the notes after them.", "structure": {"cell": {"a": 6.655, "c": 18.69}, "sites": [["Li", "6c", 0, 0, 0.3324], ["Sn", "3a", 0, 0, 0], ["Br", "18f", 0.0031, 0.3241, 0.0809]], "relaxed_in": "r²SCAN+rVV10", "before_relaxation": {"source": "a calculated one, made by putting other elements into a structure from the Materials Project or the Crystallography Open Database and relaxing it with the learned potential PET-OMat", "space_group": "R-3", "cell": {"a": 6.818, "c": 20.5}, "sites": [["Li", "6c", 0, 0, 0.3333], ["Sn", "3a", 0, 0, 0], ["Br", "18f", 0.0009, 0.3212, 0.0737]]}}, "values": {"formation_energy_eV_per_atom": -1.212, "energy_above_hull_meV_per_atom": 0, "cohesive_energy_eV_per_atom": 2.95, "band_gap_eV": 2.49, "gap_is_direct": true, "least_direct_gap_eV": 2.49, "density_g_per_cm3": 4.25, "volume_Å3_per_atom": 26.55, "magnetic_order": "none", "formation_energy_with_spin_orbit_eV_per_atom": -1.208, "band_gap_with_spin_orbit_eV": 2.38, "least_direct_gap_with_spin_orbit_eV": 2.38, "dimensions_of_bonding": 2, "is_polar": false, "nearest_neighbours_Å": {"Sn–Br": 2.63, "Li–Br": 2.71}, "neighbours": {"Li": "6 Br (3 at 2.71 and 3 at 2.72 Å) [LiBr₆ octahedron, angles 86 to 93°]", "Sn": "6 Br at 2.63 Å [SnBr₆ octahedron]", "Br": "1 Sn at 2.63 Å and 2 Li at 2.71 and 2.72 Å"}, "shortest_distances_of_other_pairs_Å": {"Li–Sn": 3.84, "Li–Li": 3.84}, "lowest_mixture_of_other_formulas": [{"formula": "SnBr4", "space_group": "P2_1/c", "share_of_atoms": 0.556, "formation_energy_eV_per_atom": -0.744, "structure_is_from": "the Materials Project"}, {"formula": "LiBr", "space_group": "Fm-3m", "share_of_atoms": 0.444, "formation_energy_eV_per_atom": -1.736, "structure_is_from": "the Materials Project"}], "energy_above_that_mixture_meV_per_atom": -27}, "notes_on_the_results": {"notes": ["Through its 6 Br, Li shares edges with 3 Li and 3 Sn. Through its 6 Br, Sn shares edges with 6 Li.", "The strongest bonds, judged by their lengths, form layers, and the shortest contact between those is Br–Br at 3.88 Å.", "Another structure of this formula, one built by analogy with a form of Li₂UBr₆, in space group P-31m, lies 4 meV per atom above the crystal, which counts as a tie, and has nearly the same volume.", "No moments survive from a start with parallel spins.", "The band gap is direct, at Γ."]}, "run_times": {"relaxation_and_ground_state": ["The learned potential PET-MAD, first guess at the structure, which DFT may not use (9 atoms): 13 s on 4 vCPUs (Intel Xeon).", "r²SCAN+rVV10 single point, 2 runs (9 atoms): 4 s (3×3×3 k-mesh) and 9 s (50 k-points, spin-polarised) on 4 vCPUs (Intel Xeon).", "r²SCAN+rVV10 relaxation, 2 runs (9 atoms): 7 s (196 k-points, 2 steps) and 17 s (50 k-points, 7 steps) on 4 vCPUs (Intel Xeon).", "r²SCAN+rVV10 single point with band energies, 2 runs (9 atoms, 50 k-points): 9 s (bands at 18 k-points) and 11 s (bands at 63 k-points) on 4 vCPUs (Intel Xeon).", "r²SCAN+rVV10+SOC single point with band energies, 2 runs (9 atoms, 3×3×3 k-mesh): 6 s (with a search for the band edges over many further k-points) and 33 s (bands at 9 k-points) on 4 vCPUs (AMD EPYC).", "Together these used 7.3 vCPU-minutes."]}}